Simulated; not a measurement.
{"material": "amorphous SiO₂/largely crystalline HfO₂ with an oxide layer of 75% Zr and 25% Lu", "family": "dipole layers between amorphous silica and largely crystalline hafnia", "design": {"dopant": "Zr", "codopant": "Lu", "share": 25}, "added_cations_1e14_per_cm2": {"Lu": 1.81, "Zr": 5.44}, "method": "Learned potentials made this structure. NEP89 quenched the two films, and PET-MAD relaxed them, and then, with every mass set to 25 u, melted the middle of the stack at 5000 K, held it at 3200 K for 4.5 ps, cooled it to 1400 K in 9 ps and then to 100 K, and relaxed it. r²SCAN at 500 eV (PAW, Γ point, dipole correction) then relaxed it for up to 12 steps, towards 0.12 eV/Å. Atoms tagged 0 stayed where the potentials put them, and those tagged 2 moved as one body. The undoped stacks' and crystalline oxides' values were calculated beforehand in the DFT code, with the same PAW files. A threshold shift is the vacuum step of a blank, which is the same stack with a layer of HfO₂, less this stack's.", "check_against_measurements": "This method missed its check: for six elements, differences between mean shifts were 0.32 V off, where 0.25 was allowed and predicting no change gives 0.44. That supports a large change's direction, and not its size. The other quantities are unchecked. No measured shift was compared for Lu. No measured shift was compared for Zr.", "limits": "There is no silicon channel, gate metal or fixed charge, and the layer was put at the interface by hand. The potentials have no explicit long-range electrostatics. PET-MAD's energies favour large dipoles more than r²SCAN's do, so it probably exaggerates differences between layers. The slab's free faces can set its gap. The melt's height is fixed by an assumed volume for each oxide, which the added thickness mostly repeats.", "note": "This is one small glass. Its step scatters from glass to glass by 0.6 to 1.2 V, depending on the layer, so only the mean of many is a prediction. A state's shares are as the DFT code divides it among the atoms, and another division would give other shares.", "zero_of_the_shifts": "The blank only adds HfO₂ to HfO₂, which should shift nothing, yet its vacuum step lies 0.26 ± 0.05 V from that of the stack with no layer, for an unknown cause. So the zero of these shifts is unsure by about that much, and those from the blank were mostly more negative than the measured ones. This layer's mean shift is negative from the blank and positive from the stack with no layer, so the calculation doesn't show which way it moves a threshold.", "threshold_shift_of_all_cells_V": {"mean": -0.093, "standard_error": 0.061, "cells": 127, "mean_from_the_stack_with_no_layer": 0.165}, "r2SCAN": {"vacuum_step_hafnia_less_silica_eV": -1.905, "slab_gap_eV": 3.74, "highest_filled_state_shares": {"O": 0.9, "Si": 0.02, "Hf": 0.01, "Zr": 0.01, "Lu": 0.07}, "lowest_empty_state_shares": {"O": 0.42, "Si": 0.0, "Hf": 0.56, "Zr": 0.02, "Lu": 0.0}, "threshold_shift_V": 0.083, "largest_force_left_eV_per_angstrom": 0.099, "dopants": {"Lu": {"effective_coordination_number": 4.45, "oxygen_bond_angstrom": 2.197, "share_of_its_oxygens_on_Si": 0.1, "share_of_its_oxygens_on_Hf": 0.8}, "Zr": {"effective_coordination_number": 5.12, "oxygen_bond_angstrom": 2.062, "share_of_its_oxygens_on_Si": 0.36, "share_of_its_oxygens_on_Hf": 0.79}}, "Si_O_Si_bridges": 41, "oxygens_on_one_Si": 14, "O_O_bonds": 0}, "structure_from_the_learned_potentials": {"cell_angstrom": [10.5, 10.5, 29.0], "elements": "O O Si O O O O O O Si Si Si Si O O Si O Si O O O Si Si O O Si O O Si O O O O Si O Si Si O O Si O O O O O O O O Si O O O Si O O O O Si Si Si Si O Si Si O O O O O Si O O Hf O O Hf O Hf Hf O O O Hf Hf O O Hf O Hf O Hf O O O Hf O Hf O O O O O Hf O O O O O O O O O O O O O O O O Hf O O Hf Hf O O O Hf O O Hf Hf O O O Hf O O Hf Hf O Hf Hf Hf O O O O Zr Lu O O O O O O Zr Zr O O Lu Zr Zr O Zr O O", "tags": "11001001010010001110111011101010100111100110100101100101011000010011101021212121212121112222221211111221222211121111211111121122221122221221212211111111111111111111111", "positions_angstrom": [[2.954, 2.083, 8.083], [4.264, 8.438, 9.807], [0.344, 5.976, 6.112], [9.718, 9.804, 5.301], [3.48, 2.281, 12.23], [4.152, 6.838, 7.799], [7.251, 0.693, 5.185], [8.308, 7.57, 10.8], [0.529, 8.757, 7.42], [6.637, 0.055, 11.273], [0.458, 9.596, 8.792], [3.5, 6.407, 6.372], [1.696, 5.378, 12.76], [6.832, 5.11, 6.662], [0.654, 3.058, 7.844], [5.507, 4.121, 6.531], [6.782, 10.438, 9.662], [9.072, 8.966, 11.047], [8.158, 5.512, 9.105], [6.113, 8.684, 7.805], [3.381, 4.267, 9.693], [4.02, 2.973, 8.923], [7.605, 6.144, 10.487], [4.323, 5.068, 5.915], [10.274, 5.175, 16.61], [1.36, 8.287, 11.384], [1.281, 3.98, 12.05], [5.189, 3.599, 8.039], [1.449, 1.972, 8.687], [5.562, 2.706, 5.659], [9.592, 0.98, 15.449], [8.28, 10.356, 7.388], [1.073, 1.442, 12.742], [6.818, 10.139, 8.072], [4.544, 0.043, 5.269], [1.879, 2.481, 11.822], [3.055, 2.159, 18.448], [3.676, 5.138, 15.472], [9.53, 9.517, 9.594], [5.759, 1.071, 5.822], [3.595, 9.379, 7.419], [1.244, 5.44, 14.296], [4.671, 1.932, 9.974], [9.48, 6.137, 7.042], [0.866, 2.887, 15.462], [8.721, 3.647, 7.393], [3.735, 7.748, 5.41], [1.42, 8.73, 9.799], [0.486, 8.895, 5.785], [7.846, 5.233, 11.807], [6.035, 6.292, 10.157], [1.92, 6.02, 6.59], [4.563, 8.34, 8.223], [8.057, 9.988, 11.814], [1.916, 9.595, 5.341], [4.659, 7.284, 12.162], [0.292, 7.362, 5.216], [4.243, 8.657, 11.411], [4.958, 2.38, 11.503], [8.717, 0.44, 5.917], [3.476, 9.358, 5.791], [0.119, 4.393, 5.634], [10.071, 3.192, 6.628], [7.68, 5.042, 13.421], [9.642, 1.796, 5.915], [0.574, 0.648, 8.416], [2.732, 9.009, 11.908], [1.403, 6.676, 11.749], [6.253, 1.492, 11.93], [8.234, 5.179, 7.53], [5.356, 9.721, 11.804], [5.866, 0.78, 7.418], [6.669, 5.923, 22.288], [10.078, 0.444, 20.194], [4.92, 7.037, 21.997], [5.994, 8.707, 16.654], [6.667, 4.55, 23.76], [3.869, 7.182, 18.527], [1.421, 3.26, 23.388], [3.149, 8.713, 19.585], [3.17, 4.551, 23.759], [6.605, 0.492, 20.117], [8.42, 8.51, 23.384], [0.985, 1.0, 14.624], [1.422, 9.765, 21.801], [10.43, 7.756, 16.661], [8.301, 1.501, 19.243], [9.612, 3.105, 19.692], [3.168, 5.923, 22.286], [3.169, 9.8, 23.76], [10.17, 0.677, 22.284], [10.17, 4.553, 23.761], [3.17, 2.11, 23.815], [6.67, 7.36, 23.813], [1.771, 4.523, 16.089], [1.421, 4.514, 21.804], [1.038, 3.624, 19.88], [1.452, 4.664, 18.305], [8.724, 6.625, 18.527], [1.504, 1.818, 18.851], [8.494, 6.287, 14.139], [8.418, 4.515, 21.805], [8.42, 3.259, 23.388], [7.996, 8.484, 16.189], [10.17, 2.112, 23.812], [3.169, 7.359, 23.811], [4.92, 1.788, 21.998], [10.17, 7.363, 23.812], [0.212, 8.242, 19.546], [4.264, 1.016, 18.165], [8.257, 3.682, 14.028], [8.418, 9.764, 21.8], [8.554, 10.064, 18.315], [10.286, 5.495, 20.161], [2.81, 0.431, 15.308], [3.531, 5.93, 20.102], [8.419, 7.039, 21.996], [5.014, 5.422, 17.949], [7.62, 4.932, 16.635], [4.787, 10.058, 19.679], [3.128, 2.877, 16.986], [5.908, 10.46, 15.862], [0.355, 6.53, 18.343], [6.669, 0.674, 22.288], [8.277, 2.155, 17.494], [6.873, 3.323, 19.509], [10.169, 9.803, 23.754], [1.421, 8.51, 23.384], [4.919, 9.761, 21.803], [1.421, 1.791, 21.997], [8.315, 4.817, 19.607], [1.338, 10.066, 19.559], [4.921, 4.512, 21.802], [6.67, 2.11, 23.814], [6.67, 9.801, 23.759], [4.92, 8.507, 23.386], [3.104, 0.55, 20.271], [8.419, 1.791, 21.996], [3.169, 0.674, 22.288], [4.297, 6.572, 14.109], [1.419, 7.04, 21.996], [2.071, 8.684, 16.099], [10.169, 5.925, 22.288], [4.921, 3.259, 23.386], [5.448, 3.905, 11.552], [10.432, 8.818, 11.945], [5.773, 8.467, 18.728], [3.426, 3.197, 19.653], [4.469, 1.267, 16.057], [9.113, 3.129, 15.834], [2.201, 6.945, 17.41], [5.634, 7.055, 15.644], [5.552, 2.827, 15.618], [0.593, 9.543, 14.966], [1.04, 9.955, 17.57], [6.673, 5.815, 20.23], [8.763, 6.543, 16.041], [4.455, 5.43, 10.923], [6.098, 5.229, 13.949], [3.338, 5.294, 12.733], [8.646, 8.604, 19.795], [5.094, 4.424, 19.702], [9.6, 9.779, 16.532], [2.948, 7.862, 14.55], [5.701, 4.717, 16.019], [1.57, 2.119, 10.28], [3.934, 8.802, 16.993]]}, "structure_after_r2SCAN": {"cell_angstrom": [10.5, 10.5, 29.0], "elements": "O O Si O O O O O O Si Si Si Si O O Si O Si O O O Si Si O O Si O O Si O O O O Si O Si Si O O Si O O O O O O O O Si O O O Si O O O O Si Si Si Si O Si Si O O O O O Si O O Hf O O Hf O Hf Hf O O O Hf Hf O O Hf O Hf O Hf O O O Hf O Hf O O O O O Hf O O O O O O O O O O O O O O O O Hf O O Hf Hf O O O Hf O O Hf Hf O O O Hf O O Hf Hf O Hf Hf Hf O O O O Zr Lu O O O O O O Zr Zr O O Lu Zr Zr O Zr O O", "tags": "11001001010010001110111011101010100111100110100101100101011000010011101021212121212121112222221211111221222211121111211111121122221122221221212211111111111111111111111", "positions_angstrom": [[2.961, 2.076, 8.064], [4.269, 8.472, 9.8], [0.344, 5.976, 6.112], [9.718, 9.804, 5.301], [3.532, 2.331, 12.218], [4.152, 6.838, 7.799], [7.251, 0.693, 5.185], [8.303, 7.605, 10.771], [0.529, 8.757, 7.42], [6.667, 0.093, 11.267], [0.458, 9.596, 8.792], [3.5, 6.407, 6.372], [1.812, 5.44, 12.75], [6.832, 5.11, 6.662], [0.654, 3.058, 7.844], [5.507, 4.121, 6.531], [6.804, 10.444, 9.66], [9.086, 8.979, 11.051], [8.174, 5.512, 9.102], [6.113, 8.684, 7.805], [3.384, 4.267, 9.687], [4.015, 2.973, 8.912], [7.619, 6.173, 10.463], [4.323, 5.068, 5.915], [10.462, 5.349, 16.598], [1.395, 8.318, 11.368], [1.375, 4.045, 12.046], [5.189, 3.599, 8.039], [1.458, 1.97, 8.673], [5.562, 2.706, 5.659], [9.752, 1.158, 15.442], [8.28, 10.356, 7.388], [1.117, 1.509, 12.708], [6.818, 10.139, 8.072], [4.544, 0.043, 5.269], [1.937, 2.538, 11.79], [3.274, 2.361, 18.415], [3.838, 5.288, 15.46], [9.545, 9.54, 9.606], [5.759, 1.071, 5.822], [3.595, 9.379, 7.419], [1.367, 5.564, 14.281], [4.682, 1.947, 9.965], [9.48, 6.137, 7.042], [1.051, 3.043, 15.429], [8.721, 3.647, 7.393], [3.735, 7.748, 5.41], [1.438, 8.743, 9.784], [0.486, 8.895, 5.785], [7.901, 5.28, 11.784], [6.052, 6.319, 10.133], [1.92, 6.02, 6.59], [4.563, 8.34, 8.223], [8.072, 9.999, 11.828], [1.916, 9.595, 5.341], [4.701, 7.354, 12.119], [0.292, 7.362, 5.216], [4.256, 8.728, 11.396], [5.005, 2.432, 11.473], [8.717, 0.44, 5.917], [3.476, 9.358, 5.791], [0.119, 4.393, 5.634], [10.071, 3.192, 6.628], [7.804, 5.16, 13.402], [9.642, 1.796, 5.915], [0.574, 0.648, 8.416], [2.745, 9.08, 11.891], [1.523, 6.713, 11.714], [6.312, 1.555, 11.892], [8.234, 5.179, 7.53], [5.354, 9.804, 11.802], [5.866, 0.78, 7.418], [6.892, 6.171, 22.224], [10.319, 0.707, 20.139], [5.143, 7.284, 21.933], [6.177, 8.891, 16.566], [6.891, 4.798, 23.696], [4.075, 7.414, 18.476], [1.644, 3.507, 23.324], [3.366, 8.95, 19.542], [3.394, 4.798, 23.695], [6.816, 0.727, 20.066], [8.643, 8.758, 23.32], [1.13, 1.159, 14.6], [1.646, 10.013, 21.737], [10.612, 7.941, 16.609], [8.535, 1.692, 19.218], [9.826, 3.339, 19.646], [3.392, 6.171, 22.221], [3.392, 10.048, 23.696], [10.393, 0.924, 22.22], [10.393, 4.801, 23.696], [3.393, 2.357, 23.75], [6.893, 7.607, 23.749], [1.96, 4.666, 16.074], [1.644, 4.762, 21.74], [1.255, 3.843, 19.829], [1.682, 4.891, 18.266], [8.92, 6.836, 18.46], [1.714, 2.046, 18.795], [8.639, 6.417, 14.087], [8.641, 4.762, 21.741], [8.643, 3.507, 23.323], [8.174, 8.64, 16.132], [10.393, 2.359, 23.748], [3.392, 7.607, 23.746], [5.143, 2.036, 21.933], [10.393, 7.61, 23.748], [0.384, 8.468, 19.494], [4.486, 1.228, 18.101], [8.396, 3.809, 14.008], [8.641, 10.012, 21.736], [8.75, 10.266, 18.283], [10.501, 5.726, 20.098], [2.962, 0.588, 15.284], [3.749, 6.173, 20.056], [8.642, 7.287, 21.932], [5.202, 5.646, 17.904], [7.808, 5.121, 16.598], [5.005, 10.287, 19.611], [3.31, 3.059, 16.941], [6.08, 10.631, 15.75], [0.564, 6.746, 18.287], [6.892, 0.922, 22.223], [8.482, 2.38, 17.49], [7.068, 3.568, 19.466], [10.392, 10.05, 23.689], [1.644, 8.757, 23.32], [5.142, 10.009, 21.739], [1.644, 2.039, 21.933], [8.523, 5.028, 19.529], [1.54, 10.274, 19.498], [5.144, 4.76, 21.738], [6.894, 2.357, 23.749], [6.894, 10.048, 23.695], [5.143, 8.755, 23.322], [3.329, 0.8, 20.199], [8.643, 2.038, 21.932], [3.392, 0.922, 22.224], [4.423, 6.692, 14.068], [1.642, 7.287, 21.931], [2.266, 8.905, 16.045], [10.392, 6.173, 22.224], [5.144, 3.506, 23.322], [5.474, 3.966, 11.516], [10.45, 8.795, 11.938], [5.984, 8.69, 18.654], [3.649, 3.424, 19.594], [4.65, 1.433, 15.994], [9.306, 3.313, 15.804], [2.4, 7.194, 17.393], [5.759, 7.238, 15.586], [5.74, 3.0, 15.619], [0.745, 9.711, 14.932], [1.219, 10.157, 17.527], [6.902, 6.066, 20.167], [8.962, 6.712, 15.981], [4.456, 5.475, 10.876], [6.233, 5.365, 13.942], [3.448, 5.344, 12.745], [8.794, 8.756, 19.719], [5.31, 4.658, 19.653], [9.77, 9.943, 16.487], [3.111, 8.011, 14.528], [5.874, 4.894, 16.002], [1.603, 2.16, 10.26], [4.132, 9.034, 16.951]]}, "run_times": ["melt and quench of 2 cells with the learned potential PET-MAD, 64 runs (167 atoms): 2,313 to 8,141 s each on 4 vCPUs (AMD EPYC, Intel Xeon).", "r²SCAN relaxation, 128 runs (167 atoms): 123 to 738 s each on 16 vCPUs (AMD EPYC, Intel Xeon).", "HSE06 single point, 4 runs (167 atoms): 659 to 696 s each on 16 vCPUs (AMD EPYC)."]}